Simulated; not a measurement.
{"formula": "BaAg2SiSe2S2", "space_group": "C2", "property": "large polarons", "method": {"name": "r²SCAN+rVV10, by Fröhlich's model and Feynman's solution of it, from the band masses, the Born charges and the vibrations at Γ, with the response to a field in r²SCAN", "program": "dft", "known_error": "In our tests on six simple semiconductors and halides, the electrons' coupling lay within 20% of the value that follows from measurements in five (listed by Devreese, arXiv:cond-mat/0004497) and was half of it in CuCl (whose measured phonon we took from memory), and holes, edges of d or f bands and compounds of Pb, Bi or Po weren't tested."}, "notes": ["Spin–orbit coupling is left out. Where an edge is made of the levels of Se, other than s levels, it can change that carrier's mass severalfold, and the other values change with the mass.", "Masses are in electron masses, at the polar phonons' energy from each band edge, and α is the Fröhlich coupling. The model leaves out short-range forces, which can trap a carrier whatever its α.", "Here k is in the reciprocal vectors of the cell that is given.", "The remaining notes are on the crystal's structure and ground state.", "r²SCAN+rVV10 puts Cu's and Ag's filled d levels too high, so such a compound's gap is typically 0.6 to 1.1 eV too narrow, and can close."], "caution": "Some of these results are doubtful; see the notes after them.", "values": {"electron_frohlich_coupling": 1.07, "electron_polaron_binding_meV": 22, "electron_polaron_mass_m_e": 0.3, "hole_frohlich_coupling": 1.37, "hole_polaron_binding_meV": 28, "hole_polaron_mass_m_e": 0.53, "mean_longitudinal_polar_phonon_meV": 20}, "structure": {"cell": {"a": 9.661, "b": 8.041, "c": 6.851, "beta": 133.25}, "sites": [["Ag", "2a", 0, 0, 0], ["Ag", "2a", 0, 0.3857, 0], ["Ba", "2b", 0, 0.6792, 0.5], ["Si", "2b", 0, 0.1685, 0.5], ["Se", "4c", 0.1927, 0.3303, 0.8757], ["S", "4c", 0.18, 0.0226, 0.4933]], "relaxed_in": "r²SCAN+rVV10", "starting_structure": "a calculated one from the Open Quantum Materials Database"}, "ground_state": {"method": "r²SCAN+rVV10", "program": "dft", "energy_above_hull_meV_per_atom": 12, "magnetic_order": "none"}, "notes_on_the_results": {"notes": ["ε∞ is 6.17 and ε₀ is 11.7, and 1/ε∞ − 1/ε₀, as a mean over directions, is 0.0760. The longitudinal polar modes that screen most lie between 7 and 60 meV. One mean stands for them only roughly.", "Electrons, at Γ: the conductivity mass is 0.25, and α uses ⟨√m⟩² = 0.25. Summed over the polar modes, α is 1.07, and with a mean phonon of 20 meV the length √(ħ/2mω) is 27.4 Å. The polaron is bound by 21.6 meV, and its mass is 0.30.", "Holes, at the zone-boundary point k = (0, 1, 0): the conductivity mass is 0.41, and α uses ⟨√m⟩² = 0.42. Summed over the polar modes, α is 1.37, and with a mean phonon of 20 meV the length √(ħ/2mω) is 21.3 Å. The polaron is bound by 27.9 meV, and its mass is 0.53.", "With so narrow a calculated gap, ε∞ and a light band's mass can be far off, and the polarons' values with them."]}, "run_times": {"this_property": ["r²SCAN+rVV10 finite-difference Γ-point phonons with their ground state (8 atoms, 5×5×5 k-mesh): 95 s on 16 vCPUs (AMD EPYC).", "r²SCAN DFPT permittivity and Born charges with their ground state (8 atoms, 5×5×5 k-mesh, further k-points of its own for the field's response): 38 s on 16 vCPUs (AMD EPYC).", "r²SCAN+rVV10 single point with band energies, 2 runs (8 atoms, 60 k-points, bands at 105 k-points): 8 to 12 s each on 16 vCPUs (AMD EPYC).", "Together these used 41 vCPU-minutes."]}}